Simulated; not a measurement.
{"formula": "ZrAu2", "space_group": "I4/mmm", "property": "phonon-limited electrical resistivity", "method": {"name": "An attempt at harmonic phonons and their coupling to the electrons by linear response in r²SCAN, without spin–orbit coupling, and then at the Boltzmann equation, whose result our own script scales to the converged plasma energy", "program": "dft", "known_error": "In our tests it gave 0.35 to 1.6 times the measured resistivities of 37 compounds, and typically 0.85 times."}, "notes": ["The DFT code relaxed the crystal again in r²SCAN, where its volume is the same. Linear response gave its harmonic phonons and their coupling to the electrons, on a mesh that stands for a supercell 18 Å wide. The electrons' smearing of 0.4 eV, with which the phonons were calculated, can hide a weak charge-density wave. For the sums over the Fermi surface, the phonons and their coupling were interpolated onto a much denser mesh."], "caution": "Some of these results are doubtful; see the notes after them.", "values": {"resistivity_300K_microohm_cm": null}, "structure": {"cell": {"a": 3.572, "c": 8.819}, "sites": [["Zr", "2a", 0, 0, 0], ["Au", "4e", 0, 0, 0.3317]], "relaxed_in": "r²SCAN", "starting_structure": "a calculated one from the Materials Project"}, "ground_state": {"method": "r²SCAN", "program": "dft", "energy_above_hull_meV_per_atom": 0, "magnetic_order": "antiferromagnetic", "kind_of_order_is_decided_in_this_method": false}, "notes_on_the_results": {"notes": ["No value is given. The ground state has moments, which a run in PBEsol didn't keep, and this calculation is of the crystal without them.", "The run's numbers follow all the same. They may be far off.", "By the Boltzmann equation, phonons give a perfect crystal 73.2 μΩ cm at 300 K, as the inverse of its mean conductivity. It is 67.7 in the plane of a and b, and 87.6 along c.", "Carriers, in r²SCAN: a plasma energy of 2.64 eV, 0.67 states per eV per atom at the Fermi level, and a root mean square speed of 0.27 × 10⁶ m/s. The plasma energy is a root mean square over directions. It is 2.79 in the plane of a and b, and 2.28 along c. The density of states is averaged over much less than 0.1 eV, and a mean over that range differs from it.", "Scattering: λ = 0.42, and λ_tr = 0.51 with each collision counted by how much it turns the current. Half of λ_tr comes from phonons under 8.8 meV. The lifetime, by Drude's formula, is 9.62 fs.", "In μΩ cm, the resistivity is 1207 λ_tr over the square of the plasma energy in eV, times 0.98 for how fully 300 K excites the phonons, and times 0.84 for the rest: the current favours the states that scatter least, and the bands change within kT of the Fermi level. With only the temperature and the phonons' excitation changed, as in Ziman's formula, it rises by 0.344% per K at 300 K, and falls to 15 μΩ cm at 77 K, where that formula errs high. Half of the resistivity at 77 K comes from phonons under 7.4 meV.", "The mean free path, weighted by the current, is 4.97 nm. A square wire 8 nm wide along a, the best of three directions at right angles, would have 101 μΩ cm, if its walls scatter every electron diffusely. Wires in other directions may differ: in our two tests on cubic metals, they gave up to 7% more in NiAl, and about twice as much in ReO₃.", "By Drude's formula, the resistivity is scaled from the plasma energy on the Fermi surface's mesh to the converged one. The mean free path isn't scaled, and its change with the mesh isn't given. With an eighth of the points on the mesh for the Fermi surface, the resistivity comes out 11% higher, and changes by up to 15% along single directions, and the wire's differs by 9%. That is usually mostly the coarser mesh's own error, and no error bar. The full mesh's density of states is within 3% of the converged one. There were 2 runs, in which the phonons' mesh, the k-points and the Fermi surface's mesh stood for supercells of the following widths. At 13, 27 and 80 Å, the softest phonons depended much on their interpolation, and λ was 0.44. The run at 18, 36 and 107 Å gave this result. At q = (0.5, 0, 0.5) in the reciprocal axes of the cell that is given, where a distortion would double the primitive cell, the phonons are merely interpolated, so an instability there could be missed. Plainly interpolated, some phonons would be imaginary, and only their correction on a finer mesh of k-points makes them real, so λ is rougher than usual.", "The Fermi level lies on a narrow peak, where the density of states is 31% above its mean over about 0.2 eV either way. The smeared phonons don't feel that peak, and scattering would wash it out, so λ may be too high. Spin–orbit coupling is left out, which may matter with Au.", "The remaining notes are on the crystal's structure and ground state.", "The magnetic order is undecided, since the lowest states are too close to rank with confidence. DFT often gives a metal weak moments that the real one lacks, so this one's may not be real."]}, "run_times": {"this_property": ["r²SCAN single point (3 atoms, 147 k-points): 4 s on 4 vCPUs (AMD EPYC).", "r²SCAN relaxation (3 atoms, 864 k-points, 4 steps): 9 s on 4 vCPUs (AMD EPYC).", "r²SCAN relaxation (3 atoms, 4,000 k-points, 3 steps): 11 s on 16 vCPUs (AMD EPYC).", "r²SCAN DFPT electron–phonon coupling with its ground state, Boltzmann resistivity and Eliashberg equations (3 atoms, 256 k-points, 32-point q-mesh, 6,912-point fine k- and q-mesh): 30 min on 16 vCPUs (AMD EPYC).", "r²SCAN DFPT electron–phonon coupling with its ground state, Boltzmann resistivity and Eliashberg equations (3 atoms, 600 k-points, 75-point q-mesh, 16,200-point fine k- and q-mesh): 44 min on 60 vCPUs (Intel Xeon).", "Together these used 52 vCPU-hours."]}}